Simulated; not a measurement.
{"property": "migration barrier of a dopant or an impurity", "host": "Cu2O", "host_structure": "cuprite", "guest": "Ni", "defect": "interstitial Ni", "charge": 1, "unpaired_electrons": 1, "choice_of_charge": "A rough first look in r²SCAN tried the charges +2, +1 and 0. This one was taken as the lowest of those over part of the gap. It needn't be the stable one at a given Fermi level.", "definition": "The highest point of the lowest path that was found on which the guest can travel without end in at least one direction, counted from the defect's lowest form (a form is a relaxed local minimum), at a fixed charge and spin. As for diffusion in equilibrium, the path needn't pass through that form, though a guest that starts there has to get out of it first. The guest may take a host atom's site while that atom stays beside it (within 3.3 Å for the lowest form, unless the path has a lower one, and about 4.7 Å on the way, or 0.3 Å more in the larger cell). It leaves out the energy to form the defect, and any trapping at others.", "method": "Plane-wave PAW DFT in our DFT code, on the host's r²SCAN lattice, with the supercell fixed and all atoms free. Forms were relaxed from many starts and joined by climbing-image elastic bands, in r²SCAN at 420 eV, in 96 sites with one mean-value k-point. The search then went on from its low forms and hops in 192 sites with one mean-value k-point. In all it took 89 relaxations and 59 bands in r²SCAN. r²SCAN's barrier is from single points on the deciding structures, at 520 eV with 2×2×2 k-points. HSE06's adds to each of those the change from r²SCAN to HSE06 in the 96-site cell, where both relaxed the forms and the bands. HSE06 had no search of its own. The number of unpaired electrons was held, and a path on which it changes could be lower. A charged cell has a uniform background, and no correction, which would nearly cancel in a barrier. There is no zero-point, thermal, spin–orbit or added dispersion term.", "known_errors": "Against measured barriers of interstitials, r²SCAN missed 13 in covalent semiconductors, mostly silicon, by 0.11 eV on average (at worst 0.75 too low); 5 of H, Li and He in TiO₂, SnO₂ and In₂O₃ by 0.42 eV on average (at worst 1.15 too low); and 10 loosely measured ones, most in nitrides, by 0.43 eV on average (at worst 1.15 too low). HSE06 did about as well. None was of a halogen or in HfO₂, ZrO₂ or Al₂O₃, and a measured barrier can include trapping or be along a harder direction. The search can miss a lower form or path. A second one, with other random starts and twice the effort, moved 3 of 97 barriers by over 0.1 eV. VASP, on the same structures, came within 0.02 eV of 18 r²SCAN barriers of closed-shell defects in hosts with a gap, on average, and 0.11 at worst.", "migration_barrier_eV": {"r2SCAN": 0.57, "HSE06": 0.34}, "r2SCAN_barrier_is_for_travel": "in all three dimensions", "directions": {"about": "These are r²SCAN's as relaxed, and those by extent count from form A. Directions and planes are in the conventional cell, and stand for their equivalents, which together may span more dimensions than one path does. All but the lowest had a lighter search, and so are upper bounds.", "r2SCAN_barriers_by_extent_of_travel_eV": {"in all three dimensions": 0.57}}, "path": {"about": "Structures and energies here are r²SCAN's as relaxed, before the final single points, and energies count from form A. A letter stands for all of a form's copies by symmetry, and a hop may be taken either way. Up to five of the lowest forms are listed, with those on the path. Other atoms than those named may lie well off their sites.", "forms": {"A": {"r2SCAN_energy_eV": 0.0, "is": "Ni between the sites. Nearest to the guest are 2 O at 1.88 Å."}, "B": {"r2SCAN_energy_eV": 0.07, "is": "Ni 0.3 Å from a site of Cu, with a displaced Cu atom 2.4 Å from it. Nearest to the guest are 2 O at 1.85 to 1.91 Å."}, "C": {"r2SCAN_energy_eV": 0.63, "is": "Ni between the sites. Nearest to the guest are 2 O at 1.90 to 1.91 Å and 2 Cu at 2.34 to 2.35 Å."}}, "hops": [{"hop": 1, "between": ["B", "A"], "largest_moves": "Ni by 2.0 Å and Cu by 2.0 Å", "r2SCAN_energies_along_it_eV": [0.07, 0.14, 0.37, 0.53, 0.52, 0.57, 0.37, 0.03, 0.01], "is_the_highest": true, "its_moments_or_occupations_change_on_the_way": true}], "a_sequence_of_hops_that_repeats": [1, 1], "at_the_highest_saddle": "Nearest to the guest are 2 O at 2.00 to 2.03 Å, 1 O at 2.32 Å and 3 Cu at 2.35 to 2.41 Å."}, "r2SCAN_as_relaxed_by_sites_in_the_supercell_eV": {"96": 0.53, "192": 0.57, "96, for the larger cell's form and saddle": 0.61}, "structures": {"about": "The cells are the host's r²SCAN ones. The atoms are those within 4.5 Å of the guest, in Å from it, as r²SCAN relaxed them. The saddle needn't lie beside the lowest form.", "space_group": "Pn-3m (224)", "conventional_cell_ang": [[4.246, 0.0, 0.0], [0.0, 4.246, 0.0], [0.0, 0.0, 4.246]], "supercell_ang": [[8.491, 8.491, 8.491], [-8.491, 8.491, -8.491], [-8.491, 8.491, 8.491]], "lowest_form": ["Ni 0.00 0.00 0.00", "O -1.09 -1.08 1.08", "O 1.09 1.07 -1.09", "Cu 0.12 2.39 -0.10", "Cu -0.12 -2.39 0.10", "Cu -0.12 -0.09 2.41", "Cu 0.12 0.08 -2.41", "Cu -2.42 -0.10 0.10", "Cu 2.42 0.09 -0.11", "O -1.06 3.22 1.06", "O 1.06 -3.23 -1.06", "O 1.07 1.07 3.24", "O -1.07 -1.07 -3.25", "O -3.26 1.07 -1.08", "O 3.26 -1.08 1.07", "Cu -2.10 2.11 2.10", "Cu 2.10 -2.11 -2.10", "Cu 2.11 2.10 2.13", "Cu -2.14 2.09 -2.10", "Cu -2.11 -2.10 -2.13", "Cu 2.14 -2.10 2.10", "Cu 2.16 2.14 -2.16", "Cu -2.16 -2.15 2.15"], "highest_saddle": ["Ni 0.00 0.00 0.00", "O -0.14 1.51 -1.30", "O 1.85 -0.50 0.65", "O -2.18 -0.47 0.64", "Cu -2.01 1.12 -0.47", "Cu 1.18 -2.02 -0.39", "Cu 1.10 0.60 2.06", "Cu -1.16 -1.53 1.73", "Cu 0.88 0.50 -2.48", "Cu 0.89 2.68 -0.30", "Cu 3.03 0.52 -0.34", "Cu -1.17 -1.60 -2.37", "O -0.11 -2.83 -1.49", "O -0.17 1.72 2.88", "Cu -1.28 2.68 1.75", "Cu -3.30 -1.57 -0.34", "Cu -1.19 2.60 -2.38", "Cu 2.95 -1.54 1.73", "Cu -3.29 0.52 1.76", "O -0.10 -2.61 2.77", "Cu -1.20 -3.79 -0.39", "O 1.99 -0.56 -3.50", "O -2.29 -0.47 -3.33", "Cu -1.21 0.62 3.92", "Cu 0.94 -3.71 1.72", "Cu 3.05 -1.63 -2.44", "Cu 0.92 -1.52 3.86", "Cu -3.47 0.64 -2.43", "O 1.96 3.74 0.75", "Cu 3.01 2.67 1.81", "O -2.37 3.76 0.71"]}, "warnings_in_any_run_including_those_set_aside": {"cutoff_below_recommended": "The cutoff of 420 eV is below the recommended 500 eV.", "changed_orbitals": "An atom's p, d or f electrons moved to other orbitals or atoms between two SCF runs.", "lost_moment": "An atom or the cell lost its initial magnetic moment.", "changed_spin": "The magnetic moment of an atom or the cell changed by 0.3 Bohr magnetons between two SCF runs.", "neb_electronic_states": "The barrier may be based on energies from two different electronic states.", "neb_end_point": "The last end point has a residual force of 0.142 eV/Å, so the barrier from this end point is underestimated."}, "run_times": ["a first look at one charge, with several r²SCAN relaxations side by side, in our DFT code (97 atoms): 1,153 s on 16 vCPUs (AMD EPYC).", "a stretch of the search, which is many r²SCAN relaxations and elastic bands, in our DFT code, 8 runs (97 atoms): 4,506 to 8,324 s each on 16 vCPUs (AMD EPYC).", "r²SCAN single point, in our DFT code, 2 runs (97 atoms): 33 to 64 s each on 16 vCPUs (AMD EPYC).", "a stretch of the search, which is many r²SCAN relaxations and elastic bands, in our DFT code, 3 runs (193 atoms): 6,226 to 8,146 s each on 32 vCPUs (AMD EPYC).", "r²SCAN single point, at the higher cutoff and on the finer mesh, in our DFT code, 5 runs (193 atoms): 771 to 1,301 s each on 16 vCPUs (AMD EPYC).", "relaxations in r²SCAN and then in HSE06, in our DFT code, 2 runs (97 atoms): 719 to 824 s each on 16 vCPUs (AMD EPYC).", "elastic bands in r²SCAN and then in HSE06, with their ends' relaxations, in our DFT code, 3 runs (97 atoms): 2,838 to 3,107 s each on 16 vCPUs (AMD EPYC).", "elastic bands in r²SCAN and then in HSE06, with their ends' relaxations, in our DFT code, 5 runs (97 atoms): 1,748 to 6,607 s each on 32 vCPUs (AMD EPYC, Intel Xeon).", "HSE06 single point, in our DFT code (97 atoms): 513 s on 16 vCPUs (AMD EPYC)."]}